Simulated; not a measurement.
{"formula": "V2AlN", "space_group": "P6_3/mmc", "property": "magnetic ground state among collinear orders", "method": {"name": "r²SCAN", "program": "dft", "known_error": "On metals of V to Ni other than oxides and halides in our tests, it told rightly whether a magnet has a net moment or is an antiferromagnet in 82 of 96, made strong magnets' net moments 14% too large on average, and gave moments to 13 of 22 that have no magnetic order. Its competing phases and elements may have used any of our builds. Put on one zero, their energies agreed within 0.13 meV per atom in nine of ten, but about one magnetic run in fifty ended in another state."}, "notes": ["The moments are spins alone, and a site's is that within a sphere whose radius is about 0.4 of its atom's shortest bond.", "Plain r²SCAN's moments in the antiferromagnetic metals that we tested were about right where the measured ones are large, but 1 to 2 μB too high where those are about 2 μB or less. Plain r²SCAN also gives moments, small or large, to many metals that have no magnetic order."], "caution": "Some of these results are doubtful; see the notes after them.", "structure": {"cell": {"a": 2.85, "c": 13.263}, "sites": [["V", "4f", "1/3", "2/3", 0.5863], ["Al", "2c", "1/3", "2/3", 0.25], ["N", "2a", 0, 0, 0]], "relaxed_in": "r²SCAN", "starting_structure": "a calculated one, made by putting other elements into a structure from the Materials Project or the Crystallography Open Database and relaxing it with the learned potential PET-OMat"}, "values": {"magnetic_order": "antiferromagnetic", "kind_of_order_is_decided_in_this_method": true, "net_moment_μB_per_formula_unit": 0.0, "site_moments_μB": {"V": [0.72, -0.72]}, "list_of_orders": [{"order": "the ground state's order (spins opposed in 1/3 of the V–V pairs at 2.81 Å, 2/3 at 2.83 Å and all at 3.99 Å)", "energy_meV_per_magnetic_atom": -8.6}, {"order": "no moments", "energy_meV_per_magnetic_atom": 0}]}, "ground_state": {"method": "r²SCAN", "program": "dft", "energy_above_hull_meV_per_atom": 40}, "notes_on_the_results": {"notes": ["By their coarse meshes of k-points, the list's energies can be several meV off.", "Spins are opposed in 1/3 of the V–V pairs at 2.82 Å and in 2/3 at 2.85 Å. The pairs that N bridges at over 140° are V–N–V at 4.01 Å (180°), all opposed. DFT often gives a metal weak moments that the real one lacks, so this one's may not be real.", "This is the lowest state found from 11 collinear starts. The list's distances and energies, per V, are from rougher runs with fewer k-points, on the structure relaxed from parallel spins. With the two compared states relaxed and with the full k-points, this state lies 14.1 meV per V below the state without moments.", "In its magnetic order, a distortion strains the crystal by up to 0.4%, which is averaged out in the structure that is given."]}}